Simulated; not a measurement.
{"formula": "Rb2USe3S", "space_group": "Immm", "property": "electric field gradients and quadrupole couplings", "method": {"name": "r²SCAN+rVV10", "program": "dft", "known_error": "In our tests on 74 crystals, 83 quadrupole couplings of various elements lay typically 10% from the measured ones, and within 25% four times in five, though small ones can be far off."}, "notes": ["The gradients are for atoms at rest. Vzz is the tensor's principal value of largest size. A coupling is the size of eQVzz/h, for the isotope's tabulated quadrupole moment Q (Stone, IAEA, INDC(NDS)-0833, 2021). A site's number counts its element's sites in the structure's order.", "Spin–orbit coupling is left out, which can move the gradients at and beside U. In our tests it moved some heavy elements' by next to nothing, and Bi's in Bi₂Se₃ by over half.", "The remaining notes are on the crystal's structure and ground state.", "With spin–orbit coupling a gap in r²SCAN+rVV10 is usually too narrow, so it needn't be nearer the real one than the gap without."], "caution": "Some of these results are doubtful; see the notes after them.", "structure": {"cell": {"a": 5.138, "b": 5.391, "c": 17.019}, "sites": [["Rb", "4i", 0, 0, 0.3552], ["U", "2a", 0, 0, 0], ["Se", "2d", 0.5, 0, 0.5], ["Se", "4i", 0, 0, 0.1526], ["S", "2b", 0, 0.5, 0.5]], "relaxed_in": "r²SCAN+rVV10", "starting_structure": "a calculated one from the Alexandria database"}, "values": {"sites": {"Rb": {"Vzz_1e21_V_per_m2": -0.22, "asymmetry": 0.01, "Vzz_axis": "along c (towards a neighbouring Se)", "isotope": "87Rb", "quadrupole_coupling_size_MHz": 0.714, "highest_NQR_line_MHz": 0.357}, "U": {"Vzz_1e21_V_per_m2": null}, "Se1": {"Vzz_1e21_V_per_m2": 3.99, "asymmetry": 0.76}, "Se2": {"Vzz_1e21_V_per_m2": -1.5, "asymmetry": 0.48}, "S": {"Vzz_1e21_V_per_m2": 2.17, "asymmetry": 0.45, "isotope": "33S", "quadrupole_coupling_size_MHz": 3.65, "highest_NQR_line_MHz": 1.88}}}, "ground_state": {"method": "r²SCAN+rVV10", "program": "dft", "energy_above_hull_meV_per_atom": 50, "magnetic_order": "none"}, "notes_on_the_results": {"notes": ["In 10²¹ V/m², Vzz comes out as +15.8 (asymmetry 0.90) at U. That isn't given as a value, since the f shell may be partly filled, and this calculation can't be relied on for which of its orbitals are filled.", "Where the asymmetry is near 1, Vzz's sign and axis say little.", "The remaining notes are on the crystal's structure and ground state.", "In r²SCAN+rVV10, a gap as narrow as this crystal's is often half the real one, or less.", "Spin–orbit coupling takes the ground state's density of states at the Fermi level from 0.00 to 0.06 per eV per atom."]}, "run_times": {"this_property": ["r²SCAN+rVV10 single point with electric field gradients (7 atoms, 200 k-points): 20 s on 4 vCPUs (AMD EPYC)."]}}